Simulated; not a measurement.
{"formula": "YPt2Cu", "space_group": "P4/mmm", "property": "relaxed structure and formation energy", "method": {"name": "r²SCAN", "program": "our DFT code", "known_error": "On alloys and other crystals with few anions or none in our tests, it missed measured formation enthalpies by 0.05 eV per atom and volumes by 1.5% on average. Its competing phases and elements may have used any of our builds. Put on one zero, their energies agreed within 0.13 meV per atom in nine of ten, but about one magnetic run in fifty ended in another state."}, "notes": ["A learned potential took the relaxation's first steps, and DFT finished it. No distortion of lower symmetry was looked for, except any that an order of spins or orbitals brings, so the crystal may be unstable against one.", "The values with spin–orbit coupling rest on a further run, with no atom moved. All the others leave it out. In our tests on six compounds, our DFT code and VASP differed by 0.01 eV per atom on average in the coupling's effect on the formation energy.", "The hull is built from a list of measured and predicted phases of these elements, in the same method. Most of those were relaxed by a learned potential and then loosely by DFT, which in a few left the potential's cell as it was.", "In our tests the cohesive energies of 22 transition metals missed by 0.4 eV per atom on average, and a compound carries its elements' errors in proportion.", "The states at the Fermi level are averaged over about 0.1 eV.", "The formation energy is relative to hcp Y (ferromagnetic in r²SCAN, unlike the real metal; the moments lower that metal by about 40 meV per Y atom), fcc Pt and fcc Cu.", "Our list of phases has no other structure of this formula, so none was compared."], "values": {"formation_energy_eV_per_atom": -0.849, "energy_above_hull_meV_per_atom": 63, "cohesive_energy_eV_per_atom": 5.69, "band_gap_eV": 0.0, "states_at_fermi_level_per_eV_per_atom": 0.16, "unenhanced_sommerfeld_coefficient_mJ_per_K2_per_mol_of_atoms": 0.38, "density_g_per_cm3": 13.5, "volume_Å3_per_atom": 16.69, "magnetic_order": "none", "formation_energy_with_spin_orbit_eV_per_atom": -0.815, "band_gap_with_spin_orbit_eV": 0.0, "states_at_fermi_level_with_spin_orbit_per_eV_per_atom": 0.16, "dimensions_of_bonding": 3, "is_polar": false, "nearest_neighbours_Å": {"Pt–Cu": 2.85, "Y–Pt": 2.85}, "neighbours": {"Y": "8 Pt at 2.85 Å and 4 Cu at 2.92 Å [cuboctahedron]", "Pt": "4 Y at 2.85 Å, 4 Cu at 2.85 Å and 4 Pt at 2.92 Å [cuboctahedron]", "Cu": "8 Pt at 2.85 Å and 4 Y at 2.92 Å [cuboctahedron]"}, "shortest_distances_of_other_pairs_Å": {"Y–Y": 3.93, "Cu–Cu": 3.93}, "lowest_mixture_of_other_formulas": [{"formula": "YPt2", "space_group": "Cmcm", "share_of_atoms": 0.75, "formation_energy_eV_per_atom": -1.216, "structure_is_from": "our own calculations"}, {"formula": "Cu", "share_of_atoms": 0.25}], "energy_above_that_mixture_meV_per_atom": 63}, "structure": {"cell": {"a": 4.122, "c": 3.928}, "sites": [["Y", "1a", 0, 0, 0], ["Pt", "2e", 0, 0.5, 0.5], ["Cu", "1c", 0.5, 0.5, 0]], "relaxed_in": "r²SCAN", "before_relaxation": {"source": "a calculated one from the Alexandria database", "space_group": "P4/mmm", "cell": {"a": 4.17, "c": 3.951}, "sites": [["Y", "1a", 0, 0, 0], ["Pt", "2e", 0, 0.5, 0.5], ["Cu", "1c", 0.5, 0.5, 0]]}}, "notes_on_the_results": {"notes": ["The YPt₂ in the mixture lies 45 meV per atom below a measured form, which is in space group Fd-3m (COD 2310882).", "No lower state came from starting with parallel spins."]}, "run_times": {"relaxation_and_ground_state": ["The learned potential PET-MAD, first guess at the structure, which DFT may not use (4 atoms): 11 s on 4 vCPUs (AMD EPYC).", "Our DFT code, r²SCAN single point, 4 runs (4 atoms): from 6 s (128 k-points, spin-polarised) to 9 s (432 k-points, spin-polarised, light settings) on 4 vCPUs (Intel Xeon), summing to 30 s.", "Our DFT code, r²SCAN relaxation (4 atoms, 588 k-points, 5 steps): 11 s on 4 vCPUs (Intel Xeon).", "Our DFT code, r²SCAN relaxation (4 atoms, 3,168 k-points, 2 steps): 12 s on 16 vCPUs (Intel Xeon).", "Our DFT code, r²SCAN single point with band energies (4 atoms, 640 k-points, bands at 291 k-points): 10 s on 4 vCPUs (Intel Xeon).", "Our DFT code, r²SCAN single point with density of states (4 atoms, 2,000 k-points): 16 s on 4 vCPUs (Intel Xeon).", "Our DFT code, r²SCAN+SOC single point with density of states (4 atoms, 2,000 k-points): 15 s on 16 vCPUs (Intel Xeon).", "Together these used 12 vCPU-minutes."]}}